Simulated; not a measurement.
{"formula": "Fr3WF7", "space_group": "P4/mbm", "property": "relaxed structure and formation energy", "method": {"name": "r²SCAN+U (U = 3 eV on W)", "program": "dft", "known_error": "On oxides and halides with a U in our tests, it missed measured formation enthalpies by 0.03 eV per atom and volumes by 1% on average."}, "notes": ["A learned potential took the relaxation's first steps, and DFT finished it. No distortion of lower symmetry was looked for, except any that an order of spins or orbitals brings, so the crystal may be unstable against one.", "The values with spin–orbit coupling rest on a further run, with no atom moved and the spins started along c. All the others leave it out.", "The hull is built from a list of measured and predicted phases of these elements, in the same method. Most of those were relaxed by a learned potential and then loosely by DFT, which in a few left the potential's cell as it was.", "The energies of the metals with a U, and of O₂, F₂ and Cl₂, each have a shift that is fitted to measured formation enthalpies.", "In our tests on fluorides of Cr and Co, the method favoured the metal's higher valence by about 0.2 eV per metal atom, which bears on the energy above the hull.", "A label such as Fr1 counts that element's sites, in the structure's order.", "The formation energy is relative to bcc Fr (a calculated form, as the solid has never been made), W's fitted energy and F₂'s fitted energy.", "Our list of phases has no other structure of this formula, so none was compared.", "Nearly all the compounds of Fr from which the hull is built are copies of like elements' compounds, so a missing competing phase is likelier than usual.", "Francium has no stable isotope, so this crystal is radioactive.", "The formation energy isn't corrected for spin–orbit coupling.", "The gap in r²SCAN+U may be too narrow, but a U on Mo or W can also open a gap in a crystal that is really a metal.", "The magnetic orders were compared without spin–orbit coupling, which is strong on W, and can change which is lowest.", "r²SCAN+U can choose the wrong magnetic order, or give one to a crystal that really has none."], "caution": "Some of these results are doubtful; see the notes after them.", "structure": {"cell": {"a": 8.571, "c": 6.691}, "sites": [["Fr", "2a", 0, 0, 0], ["Fr", "4h", 0.1922, 0.6922, 0.5], ["W", "2d", 0, 0.5, 0], ["F", "2b", 0, 0, 0.5], ["F", "4g", 0.1616, 0.6616, 0], ["F", "8k", 0.3912, 0.8912, 0.2226]], "relaxed_in": "r²SCAN+U (U = 3 eV on W)", "before_relaxation": {"source": "a guess, made by putting other elements into another crystal's structure, with its cell estimated from like compounds, by learned potentials and a fit to DFT's volumes", "space_group": "P4/mbm", "cell": {"a": 8.656, "c": 6.499}, "sites": [["Fr", "2a", 0, 0, 0], ["Fr", "4h", 0.1903, 0.6903, 0.5], ["W", "2d", 0, 0.5, 0], ["F", "2b", 0, 0, 0.5], ["F", "4g", 0.1633, 0.6633, 0], ["F", "8k", 0.3893, 0.8893, 0.2275]]}}, "values": {"formation_energy_eV_per_atom": -2.916, "energy_above_hull_meV_per_atom": 0, "band_gap_eV": 2.35, "gap_is_direct": true, "least_direct_gap_eV": 2.35, "density_g_per_cm3": 6.66, "volume_Å3_per_atom": 22.34, "magnetic_order": "ferromagnetic", "kind_of_order_is_decided_in_this_method": false, "net_moment_μB_per_formula_unit": 2.0, "band_gap_with_spin_orbit_eV": 2.26, "dimensions_of_bonding": 3, "is_polar": false, "nearest_neighbours_Å": {"W–F": 1.96, "Fr–F": 3.04}, "neighbours": {"Fr1": "14 F (4 at 3.21, 2 at 3.35 and 8 at 3.79 Å)", "Fr2": "10 F at 3.04 to 3.37 Å", "W": "6 F (2 at 1.96 and 4 at 1.99 Å) [WF₆ octahedron, angles 83 to 97°]", "F1": "6 Fr (4 at 3.11 and 2 at 3.35 Å)", "F2": "1 W at 1.96 Å and 4 Fr (2 at 3.21 and 2 at 3.37 Å)", "F3": "1 W at 1.99 Å and 5 Fr (1 at 3.04, 2 at 3.26 and 2 at 3.79 Å)"}, "lowest_mixture_of_other_formulas": [{"formula": "Fr2WF6", "space_group": "C2/m", "share_of_atoms": 0.818, "formation_energy_eV_per_atom": -2.936, "structure_is_by_analogy": true}, {"formula": "FrF", "space_group": "Fm-3m", "share_of_atoms": 0.182, "formation_energy_eV_per_atom": -2.771, "structure_is_by_analogy": true}], "energy_above_that_mixture_meV_per_atom": -10}, "notes_on_the_results": {"notes": ["The lowest orders that were compared lie within 1 meV per magnetic atom of each other, so in this method the crystal would order only below about 10 K, if at all, unless other pairs of spins couple more strongly.", "The relaxed crystal is itself among the listed phases, one built by analogy with a form of Cs₃CrF₇.", "The magnetic order is undecided, since the lowest states are too close to rank with confidence.", "Occupations of the d shells' natural orbitals, out of 1 for each spin, with U = 3 eV on W: W, majority 0.99, 0.98, 0.28, 0.27, 0.20 and minority 0.26, 0.25, 0.17, 0.14 × 2.", "The electrons with a U may settle in several states, and this is the lowest that a search found in this cell.", "The band gap is direct, at Z. Both edges of the gap belong to the majority spin."]}, "run_times": {"relaxation_and_ground_state": ["The learned potential PET-MAD, first guess at the structure, which DFT may not use (22 atoms): 10 s on 4 vCPUs (AMD EPYC).", "r²SCAN+U single point, 9 runs: from 24 s (22 atoms, 3×3×3 k-mesh, light settings) to 2.0 min (44 atoms, 8 k-points, spin-polarised, light settings) on 4 vCPUs (Intel Xeon), summing to 12 min.", "r²SCAN+U single point, 4 runs (spin-polarised): from 17 s (44 atoms, 8 k-points, light settings) to 48 s (22 atoms, 72 k-points) on 16 vCPUs, summing to 2.0 min.", "r²SCAN+U search for the lowest filling of the orbitals, 2 runs (22 atoms, 8 k-points, spin-polarised, light settings): 66 s to 7.0 min each on 4 vCPUs (Intel Xeon).", "r²SCAN+U relaxation (22 atoms, 24 k-points, spin-polarised, 6 steps): 47 s on 16 vCPUs (AMD EPYC).", "r²SCAN+U single point with band energies, 3 runs (22 atoms, spin-polarised): from 31 s (3×3×3 k-mesh, bands at 13 k-points) to 88 s (72 k-points, bands at 34 k-points) on 16 vCPUs (Intel Xeon), summing to 2.9 min.", "r²SCAN+U+SOC single point with band energies (22 atoms, 3×3×3 k-mesh, bands at 13 k-points): 4.3 min on 16 vCPUs (Intel Xeon).", "Together these used 4.0 vCPU-hours."]}}